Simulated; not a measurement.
{"formula": "Ho6WO12", "space_group": "R-3", "property": "lattice thermal conductivity", "of": {"temperature_K": 600}, "method": {"name": "the phonons' Boltzmann equation with three-phonon, four-phonon and isotope scattering, and wave-like tunnelling between branches, on forces from r²SCAN", "program": "Our DFT code, phono3py 4.13 and FourPhonon 1.3, with our own scripts for the force constants", "known_error": "In our test of r²SCAN near 300 K on 7 crystals with such strongly damped phonons, it was typically a factor of 1.4 from the measured value, and mostly too low."}, "notes": ["The conductivity is a mean over directions, for the perfect lattice as it is at 0 K, whether or not that survives to this temperature.", "The force constants were fitted to the forces in 74 randomly displaced supercells, with Born charges found by perturbation theory in our DFT code with r²SCAN.", "The strongest bonds set the cubic forces' share, which says little of a loosely held atom.", "The carriers' medians are weighted by the heat that each mode carries, and that of the free path needn't be the product of the other two. These medians follow whichever modes still carry the heat, so more scattering can raise them.", "Branches are counted from the lowest at each wavevector.", "The phonons' mesh has 375 wavevectors, and a listed mode's share of the heat is that of all its equivalent wavevectors together. The modes nearest Γ also stand for the longer waves that the mesh misses, so their shares, and those of the lowest frequencies, depend on the mesh. The four-phonon rates are sampled at random, so the lifetime and share of a mode that is scattered mostly that way can be far off.", "Tunnelling between branches is in the conductivity, and is left out of the shares of the heat and of the medians.", "The 4f levels of Ho, which scatter phonons and hold heat in a real crystal, are left out.", "Wavevectors q are in the reciprocal axes of the conventional cell.", "Our tests of these vibrations against measurement had no crystal with a partly filled 4f shell in the core.", "The values leave out spin–orbit coupling.", "The remaining notes are on the crystal's structure and ground state.", "Ho is calculated as trivalent, with its 4f electrons held in the core, so their moment and levels are left out. Its PAW file is pslibrary's, regenerated with an added f projector that was set by agreement with VASP.", "The gap in r²SCAN is usually too narrow, but the 4f levels that are left out, above all Pr's and Tb's, can really lie inside a wide gap, and make the real one narrower still.", "With spin–orbit coupling a gap in r²SCAN is usually too narrow, so it needn't be nearer the real one than the gap without.", "The ground state's values with spin–orbit coupling are our DFT code's without it, plus the changes that VASP finds in r²SCAN, since our DFT code can't add it with our PAW files that hold 4f electrons in the core."], "caution": "Some of these results are doubtful; see the notes after them.", "structure": {"cell": {"a": 9.699, "c": 9.251}, "sites": [["Ho", "18f", 0.0416, 0.2547, 0.643], ["W", "3a", 0, 0, 0], ["O", "18f", 0.0323, 0.2227, 0.3999], ["O", "18f", 0.037, 0.1835, 0.8872]], "relaxed_in": "r²SCAN", "starting_structure": "a measured one from the Crystallography Open Database"}, "values": {"conductivity_W_per_m_K": 2.3, "conductivity_by_axis_W_per_m_K": {"a": 2.1, "b": 2.1, "c": 2.6}, "isotopically_pure_conductivity_W_per_m_K": 2.3, "conductivity_in_100_nm_grains_W_per_m_K": 1.9, "conductivity_by_axis_within_one_100_nm_grain_W_per_m_K": {"a": 1.8, "b": 1.8, "c": 2.2}, "frequency_below_which_heat_is_carried_in_100_nm_grains_cm-1": {"50%": 58, "90%": 296}, "percent_of_heat_by_the_lowest_three_branches_in_100_nm_grains": 66, "lattice_thermal_diffusivity_mm2_per_s": 0.79, "isochoric_heat_capacity_MJ_per_m3_K": 2.93, "heat_carriers": {"median_free_path_nm": 17, "median_speed_km_per_s": 2.6, "median_lifetime_ps": 6.3, "percent_of_heat_capacity_that_carries_half_the_heat": 0.47}, "frequency_below_which_heat_is_carried_cm-1": {"50%": 53, "90%": 191}, "percent_of_heat_by_frequency_cm-1": {"0 to 50": 48, "50 to 100": 30, "100 to 150": 10, "150 to 200": 2, "200 to 250": 1, "250 to 300": 1, "300 to 350": 1, "350 to 400": 1, "400 to 450": 1, "over 450": 4}, "percent_of_heat_by_branch": {"1": 20, "2": 32, "3": 22, "4": 2, "5": 1, "6": 1, "7 to 57": 23}, "modes_that_carry_the_most_heat": [{"branch": 2, "at": "q = (1/5, 0, 0)", "equivalent_wavevectors": 6, "frequency_cm-1": 24, "speed_km_per_s": 2.9, "lifetime_ps": 43, "percent_of_heat": 10.6}, {"branch": 3, "at": "q = (1/5, 0, 0)", "equivalent_wavevectors": 6, "frequency_cm-1": 41, "speed_km_per_s": 5.0, "lifetime_ps": 7.0, "percent_of_heat": 5.0}, {"branch": 3, "at": "q = (0, 1/5, 1/5)", "equivalent_wavevectors": 6, "frequency_cm-1": 58, "speed_km_per_s": 5.1, "lifetime_ps": 7.3, "percent_of_heat": 4.7}, {"branch": 3, "at": "q = (0, 0, 1/5)", "equivalent_wavevectors": 2, "frequency_cm-1": 40, "speed_km_per_s": 5.5, "lifetime_ps": 12, "percent_of_heat": 3.6}, {"branch": 3, "at": "q = (1/5, 0, 1/5)", "equivalent_wavevectors": 6, "frequency_cm-1": 56, "speed_km_per_s": 4.8, "lifetime_ps": 6.4, "percent_of_heat": 3.6}, {"branch": 1, "at": "q = (0, 0, 1/5)", "equivalent_wavevectors": 2, "frequency_cm-1": 22, "speed_km_per_s": 3.0, "lifetime_ps": 34, "percent_of_heat": 2.9}, {"branch": 2, "at": "q = (0, 0, 1/5)", "equivalent_wavevectors": 2, "frequency_cm-1": 22, "speed_km_per_s": 3.0, "lifetime_ps": 34, "percent_of_heat": 2.9}, {"branch": 1, "at": "q = (1/5, 0, 0)", "equivalent_wavevectors": 6, "frequency_cm-1": 21, "speed_km_per_s": 2.6, "lifetime_ps": 13, "percent_of_heat": 2.6}], "heat_capacity_weighted_anharmonic_linewidth_percent_of_frequency": 5.4, "cubic_forces_at_classical_thermal_displacements_percent_of_harmonic": 21, "four_phonon_percent_of_heat_carrying_phonons_scattering": 18, "tunnelling_percent_of_conductivity": 28}, "ground_state": {"method": "r²SCAN", "program": "our DFT code", "energy_above_hull_meV_per_atom": 0, "magnetic_order_without_4f_moments": "none"}, "notes_on_the_results": {"notes": ["The conductivity would be 16% higher without four-phonon scattering, and unchanged in the relaxation-time approximation.", "Our own correction for the longest sound waves, which phono3py's mesh samples poorly, gives 13% of the conductivity.", "The grains' walls are taken to scatter every phonon. The conductivity in grains includes 0.66 W/(m K) of tunnelling, which was calculated again with the walls' scattering added to the modes' widths. The values by axis within one grain include tunnelling.", "Tunnelling isn't calculated again for the mean values without four-phonon scattering and with one isotope of each element, but is held at 0.66 W/(m K).", "By the fitted force constants, the lowest optical mode at Γ is 87 cm⁻¹, with 94% of its kinetic energy on Ho; and the lowest mode of the waves that double the cell, at q = (0, 1/2, 1), is 56 cm⁻¹, moving the atoms mostly perpendicular to c, with 87% of its kinetic energy on Ho and 13% on O. A mode can be low because its atoms are heavy, so these shares needn't show which atom is held most loosely.", "At 600 K its phonons are strongly damped. Heat then also shifts their frequencies, which is left out, and can change the value by a third or more.", "A separate calculation of its harmonic spectrum, by frozen waves, found no imaginary mode at its own wavevectors.", "The remaining notes are on the crystal's structure and ground state.", "The ground state's band edges weren't searched for again with spin–orbit coupling, so its gap with that may be too wide."]}, "run_times": {"this_property": ["Drawing of randomly displaced supercells: 3 s on 4 vCPUs (Intel Xeon).", "Our DFT code, r²SCAN single point, 47 runs: from 12 s (57 atoms, 4 k-points) to 3.0 min (95 atoms, 9 k-points) on 4 vCPUs, summing to 32 min.", "Our DFT code, r²SCAN single point, 31 runs: from 8 s (76 atoms, 4 k-points) to 27 s (95 atoms, 2×2×2 k-mesh) on 16 vCPUs, summing to 7.6 min.", "Our DFT code, r²SCAN DFPT permittivity and Born charges with their ground state (19 atoms, 54 k-points, 96-point k-mesh for the field's response in a reduced basis): 74 s on 16 vCPUs (AMD EPYC).", "phono3py and FourPhonon, phonon Boltzmann transport with three-phonon scattering and randomly sampled four-phonon processes, after a fit of force constants to given forces (19 atoms, 375 three-phonon q-points): 3.7 min on 16 vCPUs (AMD EPYC).", "Together these used 5.5 vCPU-hours."]}}